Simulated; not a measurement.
{"formula": "ScTaCoRu", "space_group": "F-43m", "property": "Bader charges", "method": {"name": "r²SCAN, with Bader's analysis of the density", "program": "our DFT code", "known_error": "In our tests on over 100 crystals, our DFT code's and VASP's mean charges of an element differed by 0.01 e in the median, and by about 0.3 e at most, in perchlorates, where our DFT code's match a calculation with all the electrons."}, "notes": ["A Bader charge is not an oxidation state: in a salt it's usually smaller, and in an alloy it also counts how the atoms share the space.", "Our own script averages the atoms' charges, and gives any maximum of the density on a bond between two like atoms of a non-metal or metalloid to those atoms.", "Electrons between the atoms, as in an electride, count as an atom's unless the density has a maximum there.", "The values leave out spin–orbit coupling.", "The remaining notes are on the crystal's structure and ground state.", "r²SCAN puts the magnetic metals Cr, Fe and Co too low in energy beside many of their compounds, so one that has been made can seem unstable, most of all where that element is among its competing phases.", "r²SCAN can give a metal moments that are too large, or that the real one lacks, and can choose the wrong order."], "structure": {"cell": {"a": 6.275}, "sites": [["Sc", "4a", 0, 0, 0], ["Ta", "4b", 0.5, 0.5, 0.5], ["Co", "4c", 0.25, 0.25, 0.25], ["Ru", "4d", 0.75, 0.75, 0.75]], "relaxed_in": "r²SCAN", "starting_structure": "a calculated one from the Alexandria database"}, "values": {"mean_charges_e": {"Sc": 1.53, "Ta": 0.94, "Co": -0.78, "Ru": -1.69}, "mean_basin_volumes_Å3": {"Sc": 9.5, "Ta": 15.4, "Co": 15.4, "Ru": 21.4}}, "ground_state": {"method": "r²SCAN", "program": "our DFT code", "energy_above_hull_meV_per_atom": 55, "magnetic_order": "ferromagnetic"}, "run_times": {"this_property": ["Our DFT code, r²SCAN single point with Bader charges (4 atoms, 3,456 k-points, spin-polarised): 76 s on 4 vCPUs (Intel Xeon)."]}}